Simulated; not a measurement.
{"formula": "Sc0.5Mg0.5Ni2Sn", "space_group": "Fm-3m", "property": "random alloy", "of": {"alloy": "Sc1-xMgxNi2Sn", "x": 0.5}, "method": {"name": "r²SCAN on a special quasirandom cell of 64 atoms, at 0 K and without the entropy of mixing", "program": "The DFT code, and icet 4.0 for the arrangement", "known_error": "We have no test on such alloys, and in our tests on eight alloys of two metals, the mixing energy missed the measured or fitted one by 17 meV per atom on average, and by 48 in Cu–Au."}, "notes": ["Neither end member was found to have moments, and the cell was calculated without spin.", "The distances are means over each shared site's 8 nearest atoms.", "r²SCAN puts grey tin, the reference for Sn, about 0.1 eV per atom too far below white tin, the metal (against the real difference in Mehl et al., arXiv:2010.07168). So a metal's formation energy can be about 0.1 eV too high for each Sn atom, as our fit to measured intermetallics also finds, with a wide scatter. That changes its energy above the hull only where elemental Sn is a competing phase."], "structure": {"cell": {"a": 6.167}, "sites": [[{"Sc": 0.5, "Mg": 0.5}, "4a", 0, 0, 0], ["Ni", "8c", 0.25, 0.25, 0.25], ["Sn", "4b", 0.5, 0.5, 0.5]], "relaxed_in": "r²SCAN", "starting_structure": "one between the relaxed ScNi2Sn and MgNi2Sn, both begun in the structure of ScNi2Sn, which is a measured one from the Crystallography Open Database"}, "values": {"mixing_energy_meV_per_atom": 7.2, "interaction_parameter_eV_per_shared_site": 0.115, "formation_energy_eV_per_atom": -0.376, "density_g_per_cm3": 7.67, "volume_Å3_per_atom": 14.66, "volume_above_vegards_law_percent": 0.3, "mean_nearest_neighbour_distances_Å": {"Sc–Ni": 2.67, "Mg–Ni": 2.67}}, "ground_state": {"method": "r²SCAN", "program": "dft", "energy_above_hull_meV_per_atom": 20}, "notes_on_the_results": {"notes": ["Among measured and predicted phases the hull is of Mg2Ni3Sn2 (R3m), Sc3Ni4Sn3 (P3m1), ScMgNi4 (F-43m) and Ni3Sn2 (Pnma), and lies 13 meV per atom below the end members in this structure, from which the mixing energy is taken.", "The mixing energy takes the end members on the cell's own k-points, and would be 6.9 meV per atom with them on their usual meshes. In our tests on small cells of metals, the k-points left errors of up to 4 meV per atom in the mixing energy.", "The structure is the supercell's average, in ScNi2Sn's symmetry, and the atoms lie up to 0.04 Å from its sites. A learned potential took the relaxation's first steps, and DFT finished it.", "The formation energy is relative to hcp Mg, hcp Sc (ferromagnetic in r²SCAN, unlike the real metal; the moments lower that metal by about 40 meV per Sc atom), ferromagnetic fcc Ni and grey Sn."]}, "run_times": {"this_property": ["r²SCAN single point, 10 runs: from 5 s (4 atoms, 5×5×5 k-mesh, spin-polarised) to 11 s (8 atoms, 256 k-points, spin-polarised, light settings) on 4 vCPUs (AMD EPYC), summing to 75 s.", "r²SCAN relaxation, 2 runs (4 atoms): 7 s (9×9×9 k-mesh, 5 steps) and 13 s (15×15×15 k-mesh, 4 steps) on 4 vCPUs (AMD EPYC).", "r²SCAN single point with band energies (4 atoms, 9×9×9 k-mesh, bands at 132 k-points): 6 s on 4 vCPUs (AMD EPYC).", "r²SCAN single point with density of states (4 atoms, 13×13×13 k-mesh): 6 s on 4 vCPUs (AMD EPYC).", "r²SCAN+SOC single point with density of states (4 atoms, 13×13×13 k-mesh): 11 s on 16 vCPUs (Intel Xeon).", "The learned potential PET-OMat, first guess at the structure, which DFT may not use (4 atoms): 7 s on 4 vCPUs (AMD EPYC).", "r²SCAN single point, 6 runs (4 atoms): from 3 s (6×6×6 k-mesh, spin-polarised) to 6 s (2,000 k-points) on 4 vCPUs (AMD EPYC), summing to 21 s.", "r²SCAN single point (64 atoms, 5×5×5 k-mesh): 5.5 min on 16 vCPUs (Intel Xeon).", "r²SCAN relaxation, 2 runs (4 atoms): 4 s (9×9×9 k-mesh, 5 steps) and 6 s (15×15×15 k-mesh, 4 steps) on 4 vCPUs (AMD EPYC).", "r²SCAN relaxation (64 atoms, 48 k-points, 4 steps): 4.2 min on 16 vCPUs (Intel Xeon).", "r²SCAN single point with band energies (4 atoms, 9×9×9 k-mesh, bands at 132 k-points): 4 s on 4 vCPUs (AMD EPYC).", "The learned potential PET-MAD, relaxations of the shaken end members, with the choice of their supercell (64 atoms): 29 s on 4 vCPUs (AMD EPYC).", "icet and the learned potential PET-MAD, search for a special quasirandom structure, and its relaxation to start DFT from (64 atoms): 25 s on 4 vCPUs (AMD EPYC).", "Together these used 2.9 vCPU-hours.", "Of these, the runs added for a random alloy's supercell (methods run: r²SCAN, a learned potential) used 2.8 vCPU-hours.", "A calculation may also rest on runs that weren't added for it.", "Its runs, timed or not, include those on its pure end members."]}}